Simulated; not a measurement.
{"formula": "Ca(OH)2", "space_group": "P-3m1", "property": "the optical frequencies, with the atoms that move in each", "method": {"name": "lattice dynamics at Γ, starting from the crystal as relaxed in rVV10", "program": "VASP 6.6.1", "run_in": "rVV10", "as_run": ["VASP calculated the vibrations at Γ from displacements in rVV10, for the relaxed crystal."], "in_general": "The harmonic frequencies at the zone centre of the primitive cell are calculated in the ground state's own method and magnetic order, for a metal or an insulator. They leave out the longitudinal shift, anharmonicity and the rest of the zone, so they can't show that a crystal is stable. Against 15 or more crystals' measurements, r²SCAN's and HSE06's highest frequency was typically 2 or 3% off, more if soft. Our DFT code gives the force constants, or VASP the forces on displaced atoms, from which our own scripts take them. The scripts impose the crystal's symmetry and the acoustic sum rule, and find the modes."}, "notes": ["VASP calculated the vibrations at Γ from displacements in rVV10, for the relaxed crystal."], "structure": {"cell": {"a": 3.597, "c": 4.8}, "sites": [["Ca", "1a", 0, 0, 0], ["O", "2d", "1/3", "2/3", 0.2399], ["H", "2d", "1/3", "2/3", 0.4425]], "relaxed_in": "rVV10", "starting_structure": "a measured one from the Crystallography Open Database"}, "values": {"lowest_optical_vibration_at_Γ_in_cm⁻¹": 250, "highest_vibration_at_Γ_without_the_longitudinal_shift_in_cm⁻¹": 3613}, "notes_on_the_results": {"notes": ["Optical vibrations at Γ in cm⁻¹, each with the element that has the largest share of its kinetic energy: 250 (×2, 99% O), 272 (×2, 54% O), 331 (×2, 84% H), 342 (51% O), 371 (94% O), 700 (×2, 99% H), 3596 (94% H), 3613 (94% H). In a polar crystal these are the transverse frequencies.", "Each element's frequency in cm⁻¹, if one of its atoms moved in every primitive cell, all in step, with the other atoms held, as a root mean square over sites and directions: Ca 209, O 565 and H 2068. That leaves out the forces between an atom and its own copies, the nearest 3.6 Å away, so an atom that moved alone could be far faster. The root mean square of all the frequencies at Γ, with the three acoustic ones as zero, is 1359 cm⁻¹."]}, "run_times": {"this_calculation": ["VASP, rVV10 forces in one displaced cell for Γ phonons, 5 runs (5 atoms, 240 k-points): 33 to 54 s each on 16 vCPUs, summing to 3.6 min."]}}